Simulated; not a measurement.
{"material": "amorphous Sc₀.₈Ti₀.₂O₀.₉₇N₀.₄₂ on SiGe", "family": "amorphous insulators on silicon, germanium and other cubic channels", "design": {"channel": "SiGe", "host": "Sc", "guest": "Ti", "share": 0.2, "nitrogen": 0.3}, "what": "one periodic stack of amorphous Sc₀.₈Ti₀.₂O₀.₉₇N₀.₄₂ and SiGe(001), with two interfaces", "formula": "Sc43Ti11Ge44N27O62Si44", "method": "A stack is periodic, with two abrupt interfaces on SiGe(001), and has no native oxide, interlayer, hydrogen or fixed charge. The insulator has just enough extra anions to take the electrons of the faces' cut bonds. The channel is an unstrained, ordered cell of eight atoms, and not a random alloy. The insulator was melted and quenched between the faces by the learned potential PET-MAD, with every mass set to 25 u, under restraints that keep the channel whole, its back bonds free of anions, the anions apart and the film unpolarised. Then r²SCAN relaxed it for up to about eight steps at one k-point, with the channel's inner planes held, and lined up the two sides by the potentials at their atoms. The insulator's edges are medians over 6 cells of the glass alone, which PET-MAD quenched and r²SCAN relaxed. They are from PBE0 with 1/ε∞ of exact exchange, in one snapshot of PET-MAD's zero-point and 300 K vibrations. The channel's edges are HSE06's at r²SCAN's lattice, with the valence edge raised as spin–orbit coupling raises r²SCAN's. The code is our DFT code, but for the channel's lattice and spin–orbit shift and the glass's ε∞, which are VASP's.", "check_against_measurements": {"summary": "This method failed its check, against internal photoemission from one group on 12 channels and photoemission from seven groups on silicon. Between channels, a change in the insulator's conduction edge over the channel's valence edge was 0.68 eV off (root mean square), where 0.5 was allowed and predicting no change gives 0.70. A change of insulator was 0.69 eV off for electrons, against 0.64, and 0.87 for holes, against 0.92. Without silica, both were about twice as far off as predicting no change. Against internal photoemission, the conduction edges of insulators other than silica lay 0.5 eV too low on silicon, on average, and 0.5 eV too high on germanium. Barriers for holes were 0.7 eV too high on average, and Al₂O₃'s and HfO₂'s on silicon 0.9 to 2.3 eV too high. Nine of the alloy channels weren't compared, SiGe among them. The channel's gap, which the barrier for electrons subtracts, is unchecked, as are the density, the permittivity and the bonds.", "properties": {}}, "caveats": ["The potential feels no long-range field, and it sets where the ions near the interface end up, and so the interface's dipole. Melting eight pairs again in r²SCAN moved their mean barriers by up to 0.7 eV, and the standard errors leave that out.", "A stack has a gap if r²SCAN gives it over 0.3 eV at its one k-point. The others are averaged in, and the mean is unsound if they are the majority.", "By our own rule, a cell is partly crystallised if its cations' strongest Bragg peak is over half a perfect crystal's. Glassy ones have 0.15 to 0.4 of it, and some lie between.", "The hybrid's gaps of these glasses can miss those of real films by about 2 eV either way. Silica's is 9.9 eV against a measured 8.9 (Afanas'ev and Stesmans, 2000)."], "this_stack": {"electron_barrier_ev": 1.161, "hole_barrier_ev": 1.803, "r2scan_gap_at_one_k_point_ev": 0.856}, "mean_of_all_stacks": {"electron_barrier_ev": 1.303, "hole_barrier_ev": 1.661, "percent_with_a_gap": 90.0}, "partly_crystallised": false, "strongest_bragg_peak_of_the_cations": 0.288, "mean_atom_of_the_channel_faces": {"bonds_to_insulator_anions": 1.812, "bonds_to_insulator_cations": 0.062, "bonds_along_the_face": 0.125, "share_with_under_four_bonds": 0.125}, "largest_force_left_ev_angstrom": 0.49, "quench_ps": 13.8, "structure_from_learned_potential": {"lattice_angstrom": [[11.106, 0.0, 0.0], [0.0, 11.106, 0.0], [0.0, 0.0, 32.059]], "sites_fractional": [["Si", 0.9764, 0.9887, 0.4424], ["Ge", 0.2844, 0.2652, 0.4298], ["Si", 0.0351, 0.553, 0.4348], ["Ge", 0.1985, 0.7154, 0.4273], ["Si", 0.5419, 0.9813, 0.4469], ["Ge", 0.6915, 0.2344, 0.4416], ["Si", 0.4732, 0.4836, 0.4377], ["Ge", 0.7808, 0.784, 0.428], ["Si", 0.1209, 0.3814, 0.3951], ["Ge", 0.395, 0.1048, 0.3913], ["Si", 0.1108, 0.8853, 0.3914], ["Ge", 0.3714, 0.6247, 0.3914], ["Si", 0.6113, 0.379, 0.3918], ["Ge", 0.8661, 0.1288, 0.3969], ["Si", 0.6257, 0.8824, 0.3886], ["Ge", 0.8869, 0.6294, 0.3874], ["Si", 0.9993, 0.2505, 0.3511], ["Ge", 0.2463, 0.0017, 0.3479], ["Si", 0.0057, 0.7564, 0.345], ["Ge", 0.2457, 0.4977, 0.3472], ["Si", 0.5022, 0.2473, 0.3469], ["Ge", 0.7499, 0.0084, 0.3469], ["Si", 0.5018, 0.749, 0.3484], ["Ge", 0.7469, 0.4998, 0.3487], ["Si", 0.1223, 0.125, 0.3031], ["Ge", 0.3778, 0.375, 0.3031], ["Si", 0.1223, 0.625, 0.3031], ["Ge", 0.3778, 0.875, 0.3031], ["Si", 0.6223, 0.125, 0.3031], ["Ge", 0.8778, 0.375, 0.3031], ["Si", 0.6223, 0.625, 0.3031], ["Ge", 0.8778, 0.875, 0.3031], ["Si", 0.0027, 0.0, 0.2598], ["Ge", 0.2472, 0.25, 0.2598], ["Si", 0.0027, 0.5, 0.2598], ["Ge", 0.2472, 0.75, 0.2598], ["Si", 0.5027, 0.0, 0.2598], ["Ge", 0.7472, 0.25, 0.2598], ["Si", 0.5027, 0.5, 0.2598], ["Ge", 0.7472, 0.75, 0.2598], ["Si", 0.1223, 0.375, 0.2165], ["Ge", 0.3778, 0.125, 0.2165], ["Si", 0.1223, 0.875, 0.2165], ["Ge", 0.3778, 0.625, 0.2165], ["Si", 0.6223, 0.375, 0.2165], ["Ge", 0.8778, 0.125, 0.2165], ["Si", 0.6223, 0.875, 0.2165], ["Ge", 0.8778, 0.625, 0.2165], ["Si", 0.0027, 0.25, 0.1732], ["Ge", 0.2472, 0.0, 0.1732], ["Si", 0.0027, 0.75, 0.1732], ["Ge", 0.2472, 0.5, 0.1732], ["Si", 0.5027, 0.25, 0.1732], ["Ge", 0.7472, 0.0, 0.1732], ["Si", 0.5027, 0.75, 0.1732], ["Ge", 0.7472, 0.5, 0.1732], ["Si", 0.1223, 0.125, 0.1299], ["Ge", 0.3778, 0.375, 0.1299], ["Si", 0.1223, 0.625, 0.1299], ["Ge", 0.3778, 0.875, 0.1299], ["Si", 0.6223, 0.125, 0.1299], ["Ge", 0.8778, 0.375, 0.1299], ["Si", 0.6223, 0.625, 0.1299], ["Ge", 0.8778, 0.875, 0.1299], ["Si", 0.0022, 0.0024, 0.086], ["Ge", 0.2481, 0.2495, 0.084], ["Si", 0.0142, 0.4956, 0.0863], ["Ge", 0.2453, 0.7455, 0.0851], ["Si", 0.5033, 0.0065, 0.0862], ["Ge", 0.7501, 0.2442, 0.0842], ["Si", 0.5085, 0.4986, 0.0867], ["Ge", 0.7478, 0.7484, 0.0858], ["Si", 0.1376, 0.3827, 0.0379], ["Ge", 0.3879, 0.1357, 0.0398], ["Si", 0.1115, 0.8726, 0.0423], ["Ge", 0.3874, 0.6245, 0.044], ["Si", 0.6268, 0.374, 0.042], ["Ge", 0.8944, 0.1308, 0.0386], ["Si", 0.6296, 0.8896, 0.0436], ["Ge", 0.8888, 0.6209, 0.0464], ["Si", 0.9986, 0.2798, 0.995], ["Ge", 0.2705, 0.9751, 0.007], ["Si", 0.9812, 0.7542, 0.9984], ["Ge", 0.3068, 0.4757, 0.9923], ["Si", 0.5015, 0.2726, 0.993], ["Ge", 0.7826, 0.9782, 0.9945], ["Si", 0.4806, 0.7865, 0.0068], ["Ge", 0.7786, 0.4843, 0.0012], ["O", 0.6266, 0.3928, 0.8829], ["Sc", 0.2178, 0.7242, 0.5314], ["Sc", 0.3206, 0.2524, 0.6061], ["N", 0.0203, 0.0837, 0.4819], ["N", 0.1611, 0.8751, 0.8006], ["Sc", 0.5766, 0.7131, 0.845], ["Sc", 0.1757, 0.4329, 0.7511], ["Sc", 0.0262, 0.1777, 0.6947], ["O", 0.7392, 0.6517, 0.6378], ["O", 0.7614, 0.3825, 0.5801], ["N", 0.3674, 0.0709, 0.812], ["O", 0.9758, 0.7072, 0.6499], ["O", 0.0883, 0.3431, 0.7975], ["Ti", 0.8321, 0.0483, 0.6147], ["N", 0.4156, 0.3733, 0.9668], ["Sc", 0.6915, 0.1506, 0.9162], ["O", 0.488, 0.6323, 0.6416], ["Sc", 0.0944, 0.6888, 0.7804], ["Sc", 0.7141, 0.2508, 0.7584], ["N", 0.9899, 0.4292, 0.8832], ["O", 0.1013, 0.6238, 0.8402], ["N", 0.955, 0.5618, 0.7681], ["Sc", 0.4379, 0.2219, 0.5011], ["O", 0.2997, 0.2817, 0.5435], ["Sc", 0.6696, 0.4633, 0.5249], ["Sc", 0.3363, 0.6892, 0.7235], ["O", 0.6675, 0.0706, 0.7741], ["N", 0.8811, 0.1771, 0.646], ["O", 0.1946, 0.7528, 0.5977], ["Sc", 0.0572, 0.7018, 0.8953], ["O", 0.3623, 0.4627, 0.849], ["O", 0.1937, 0.541, 0.5311], ["Sc", 0.2299, 0.1923, 0.7987], ["N", 0.7498, 0.5531, 0.9509], ["O", 0.9301, 0.6086, 0.5629], ["Sc", 0.0511, 0.9635, 0.8413], ["O", 0.4175, 0.7821, 0.8261], ["O", 0.8853, 0.2239, 0.7363], ["N", 0.1381, 0.2169, 0.6227], ["Ti", 0.0356, 0.4899, 0.5336], ["O", 0.8907, 0.3737, 0.9809], ["Sc", 0.1715, 0.937, 0.7324], ["Sc", 0.2891, 0.6379, 0.844], ["Sc", 0.9025, 0.4212, 0.7261], ["O", 0.8362, 0.2468, 0.9072], ["O", 0.8542, 0.8264, 0.9836], ["O", 0.4584, 0.643, 0.89], ["O", 0.3358, 0.45, 0.6006], ["O", 0.8056, 0.5384, 0.8434], ["O", 0.5393, 0.7211, 0.9659], ["O", 0.8683, 0.8959, 0.7312], ["Sc", 0.449, 0.4662, 0.9042], ["O", 0.7707, 0.8988, 0.64], ["O", 0.2588, 0.763, 0.4751], ["O", 0.529, 0.8726, 0.5961], ["N", 0.9755, 0.5528, 0.4839], ["O", 0.2941, 0.5571, 0.9435], ["O", 0.5274, 0.8744, 0.4812], ["O", 0.0147, 0.4355, 0.6091], ["Sc", 0.9727, 0.2632, 0.5926], ["O", 0.8039, 0.4353, 0.6696], ["Sc", 0.6927, 0.7788, 0.5955], ["O", 0.4032, 0.6765, 0.5444], ["N", 0.0015, 0.9738, 0.6047], ["Sc", 0.8493, 0.5195, 0.6138], ["O", 0.0429, 0.6974, 0.958], ["O", 0.4676, 0.5086, 0.7207], ["O", 0.3563, 0.0752, 0.6153], ["N", 0.735, 0.3082, 0.4917], ["Sc", 0.8154, 0.4342, 0.9068], ["O", 0.227, 0.7571, 0.8921], ["O", 0.5277, 0.3663, 0.5401], ["N", 0.8884, 0.8722, 0.4604], ["O", 0.7567, 0.9945, 0.9393], ["O", 0.6157, 0.2268, 0.707], ["Ti", 0.5131, 0.0412, 0.5969], ["Sc", 0.3666, 0.47, 0.5389], ["Sc", 0.9942, 0.7819, 0.592], ["Ti", 0.3995, 0.4979, 0.652], ["O", 0.3199, 0.7952, 0.6673], ["N", 0.6493, 0.1287, 0.6138], ["Sc", 0.6519, 0.5431, 0.688], ["Ti", 0.7851, 0.9451, 0.7765], ["O", 0.5295, 0.5512, 0.4805], ["Sc", 0.6792, 0.2154, 0.5558], ["N", 0.5913, 0.5594, 0.8089], ["O", 0.1615, 0.0573, 0.5533], ["O", 0.7249, 0.8144, 0.8089], ["N", 0.8362, 0.3254, 0.8121], ["N", 0.3615, 0.8597, 0.9837], ["Sc", 0.7112, 0.7262, 0.948], ["O", 0.0483, 0.8051, 0.5306], ["O", 0.0637, 0.2216, 0.9551], ["O", 0.6466, 0.0563, 0.8651], ["N", 0.6593, 0.6548, 0.5448], ["O", 0.6915, 0.7751, 0.8901], ["N", 0.8894, 0.0113, 0.8152], ["O", 0.3441, 0.8779, 0.746], ["Sc", 0.7033, 0.2732, 0.6539], ["N", 0.271, 0.5933, 0.7762], ["O", 0.133, 0.0218, 0.6775], ["N", 0.0696, 0.3598, 0.7036], ["Sc", 0.9832, 0.9807, 0.5372], ["Sc", 0.8309, 0.7819, 0.6826], ["O", 0.3266, 0.3252, 0.7618], ["Sc", 0.3522, 0.7247, 0.9341], ["O", 0.8344, 0.8395, 0.5598], ["Sc", 0.8689, 0.7205, 0.5112], ["O", 0.0894, 0.1461, 0.8472], ["O", 0.9592, 0.85, 0.8795], ["Sc", 0.7662, 0.619, 0.7768], ["N", 0.2752, 0.1584, 0.4741], ["Sc", 0.1578, 0.7116, 0.6609], ["Sc", 0.962, 0.192, 0.7953], ["O", 0.3342, 0.322, 0.6666], ["Sc", 0.9019, 0.2234, 0.4995], ["O", 0.7242, 0.4486, 0.7457], ["Sc", 0.5456, 0.1186, 0.8179], ["O", 0.5174, 0.1136, 0.5465], ["Ti", 0.1656, 0.1818, 0.5157], ["N", 0.3868, 0.3735, 0.4593], ["N", 0.0381, 0.3146, 0.5286], ["O", 0.72, 0.6853, 0.7212], ["Sc", 0.4621, 0.3199, 0.7096], ["O", 0.5559, 0.4008, 0.6572], ["Ti", 0.3299, 0.9059, 0.8021], ["Ti", 0.5527, 0.7079, 0.5071], ["N", 0.5786, 0.1234, 0.4606], ["Ti", 0.15, 0.0476, 0.6185], ["Ti", 0.9554, 0.4536, 0.8264], ["Sc", 0.7842, 0.914, 0.8683], ["O", 0.14, 0.7597, 0.7221], ["Ti", 0.6766, 0.4215, 0.8287], ["Sc", 0.1511, 0.4051, 0.6516], ["N", 0.2508, 0.5566, 0.6766], ["O", 0.7176, 0.7043, 0.4714], ["O", 0.1148, 0.1162, 0.7568], ["N", 0.8537, 0.1307, 0.5559], ["Sc", 0.43, 0.4707, 0.7888], ["Sc", 0.0136, 0.2539, 0.8962], ["O", 0.5838, 0.1938, 0.962], ["O", 0.5706, 0.3006, 0.7993], ["Sc", 0.3897, 0.7588, 0.6127]]}, "structure_after_r2scan": {"lattice_angstrom": [[11.106, 0.0, 0.0], [0.0, 11.106, 0.0], [0.0, 0.0, 32.059]], "sites_fractional": [["Si", 0.969, 0.9846, 0.4413], ["Ge", 0.2638, 0.2731, 0.4311], ["Si", 0.0288, 0.5481, 0.4351], ["Ge", 0.1947, 0.7083, 0.432], ["Si", 0.539, 0.9597, 0.4426], ["Ge", 0.6809, 0.2341, 0.4352], ["Si", 0.4605, 0.4749, 0.4355], ["Ge", 0.7861, 0.7819, 0.423], ["Si", 0.1111, 0.3823, 0.3935], ["Ge", 0.3947, 0.14, 0.3924], ["Si", 0.1146, 0.8826, 0.3952], ["Ge", 0.363, 0.6225, 0.3924], ["Si", 0.6056, 0.3852, 0.3896], ["Ge", 0.8619, 0.1233, 0.3962], ["Si", 0.624, 0.8703, 0.3845], ["Ge", 0.8905, 0.627, 0.3852], ["Si", 0.9952, 0.2495, 0.3499], ["Ge", 0.2538, 0.9979, 0.3512], ["Si", 0.01, 0.7592, 0.345], ["Ge", 0.2422, 0.4957, 0.3466], ["Si", 0.5079, 0.2539, 0.3441], ["Ge", 0.747, 0.0052, 0.3456], ["Si", 0.4939, 0.7406, 0.3468], ["Ge", 0.7473, 0.5, 0.3474], ["Si", 0.1223, 0.125, 0.3031], ["Ge", 0.3778, 0.375, 0.3031], ["Si", 0.1223, 0.625, 0.3031], ["Ge", 0.3778, 0.875, 0.3031], ["Si", 0.6223, 0.125, 0.3031], ["Ge", 0.8778, 0.375, 0.3031], ["Si", 0.6223, 0.625, 0.3031], ["Ge", 0.8778, 0.875, 0.3031], ["Si", 0.0027, 0.0, 0.2598], ["Ge", 0.2472, 0.25, 0.2598], ["Si", 0.0027, 0.5, 0.2598], ["Ge", 0.2472, 0.75, 0.2598], ["Si", 0.5027, 0.0, 0.2598], ["Ge", 0.7472, 0.25, 0.2598], ["Si", 0.5027, 0.5, 0.2598], ["Ge", 0.7472, 0.75, 0.2598], ["Si", 0.1223, 0.375, 0.2165], ["Ge", 0.3778, 0.125, 0.2165], ["Si", 0.1223, 0.875, 0.2165], ["Ge", 0.3778, 0.625, 0.2165], ["Si", 0.6223, 0.375, 0.2165], ["Ge", 0.8778, 0.125, 0.2165], ["Si", 0.6223, 0.875, 0.2165], ["Ge", 0.8778, 0.625, 0.2165], ["Si", 0.0027, 0.25, 0.1732], ["Ge", 0.2472, 0.0, 0.1732], ["Si", 0.0027, 0.75, 0.1732], ["Ge", 0.2472, 0.5, 0.1732], ["Si", 0.5027, 0.25, 0.1732], ["Ge", 0.7472, 0.0, 0.1732], ["Si", 0.5027, 0.75, 0.1732], ["Ge", 0.7472, 0.5, 0.1732], ["Si", 0.1223, 0.125, 0.1299], ["Ge", 0.3778, 0.375, 0.1299], ["Si", 0.1223, 0.625, 0.1299], ["Ge", 0.3778, 0.875, 0.1299], ["Si", 0.6223, 0.125, 0.1299], ["Ge", 0.8778, 0.375, 0.1299], ["Si", 0.6223, 0.625, 0.1299], ["Ge", 0.8778, 0.875, 0.1299], ["Si", 0.0007, 0.0024, 0.0862], ["Ge", 0.2471, 0.2487, 0.0846], ["Si", 0.0133, 0.4946, 0.0867], ["Ge", 0.2461, 0.7445, 0.0857], ["Si", 0.5027, 0.005, 0.0868], ["Ge", 0.7493, 0.2441, 0.0844], ["Si", 0.5083, 0.4977, 0.0869], ["Ge", 0.7486, 0.7461, 0.0869], ["Si", 0.1328, 0.3788, 0.0381], ["Ge", 0.3864, 0.1338, 0.0406], ["Si", 0.1076, 0.8685, 0.0433], ["Ge", 0.3845, 0.6209, 0.0441], ["Si", 0.6255, 0.3731, 0.0419], ["Ge", 0.8882, 0.1267, 0.0382], ["Si", 0.6251, 0.8807, 0.0452], ["Ge", 0.8851, 0.6168, 0.0469], ["Si", 0.9923, 0.2747, 0.9952], ["Ge", 0.2747, 0.9639, 0.0115], ["Si", 0.9777, 0.7499, 1.0], ["Ge", 0.3005, 0.4716, 0.9935], ["Si", 0.4981, 0.2701, 0.9944], ["Ge", 0.7731, 0.9691, 0.9976], ["Si", 0.48, 0.7788, 0.0066], ["Ge", 0.7757, 0.4835, 0.0004], ["O", 0.6112, 0.3747, 0.8861], ["Sc", 0.1969, 0.7015, 0.5359], ["Sc", 0.2957, 0.2266, 0.6094], ["N", 0.0022, 0.0747, 0.4831], ["N", 0.1486, 0.8522, 0.7999], ["Sc", 0.5647, 0.6935, 0.8444], ["Sc", 0.1541, 0.4116, 0.7497], ["Sc", 0.0061, 0.1508, 0.6935], ["O", 0.71, 0.6302, 0.6342], ["O", 0.7373, 0.3691, 0.5751], ["N", 0.3498, 0.0484, 0.8112], ["O", 0.9485, 0.687, 0.6498], ["O", 0.0665, 0.3175, 0.7961], ["Ti", 0.805, 0.0292, 0.6132], ["N", 0.4092, 0.3687, 0.9689], ["Sc", 0.6773, 0.1324, 0.9174], ["O", 0.4611, 0.6076, 0.6498], ["Sc", 0.0779, 0.665, 0.7822], ["Sc", 0.6947, 0.2316, 0.7596], ["N", 0.9752, 0.4006, 0.8816], ["O", 0.086, 0.6135, 0.8436], ["N", 0.9391, 0.5314, 0.7681], ["Sc", 0.4107, 0.2183, 0.5019], ["O", 0.2778, 0.2596, 0.5464], ["Sc", 0.6407, 0.4449, 0.5241], ["Sc", 0.3171, 0.6638, 0.724], ["O", 0.6457, 0.0507, 0.7747], ["N", 0.8533, 0.1557, 0.6453], ["O", 0.1612, 0.7451, 0.6005], ["Sc", 0.0507, 0.7014, 0.8969], ["O", 0.346, 0.447, 0.8514], ["O", 0.165, 0.5195, 0.5334], ["Sc", 0.2098, 0.1682, 0.7977], ["N", 0.7531, 0.5518, 0.9499], ["O", 0.9097, 0.5905, 0.5623], ["Sc", 0.0355, 0.9452, 0.8381], ["O", 0.404, 0.759, 0.8257], ["O", 0.8632, 0.2022, 0.7351], ["N", 0.1132, 0.1905, 0.6242], ["Ti", 0.0096, 0.4696, 0.5334], ["O", 0.8844, 0.368, 0.9809], ["Sc", 0.1591, 0.9122, 0.7311], ["Sc", 0.2737, 0.6202, 0.8449], ["Sc", 0.8815, 0.3967, 0.7223], ["O", 0.8243, 0.2255, 0.9106], ["O", 0.8531, 0.8236, 0.9854], ["O", 0.4513, 0.6274, 0.8912], ["O", 0.2966, 0.4202, 0.6073], ["O", 0.7896, 0.5105, 0.8439], ["O", 0.5377, 0.7155, 0.9654], ["O", 0.8375, 0.8776, 0.7269], ["Sc", 0.4397, 0.4533, 0.9053], ["O", 0.7467, 0.876, 0.6364], ["O", 0.2601, 0.741, 0.481], ["O", 0.5063, 0.8489, 0.5944], ["N", 0.9596, 0.5377, 0.4826], ["O", 0.2853, 0.552, 0.9448], ["O", 0.5333, 0.8679, 0.4806], ["O", 0.9883, 0.4128, 0.6094], ["Sc", 0.9517, 0.2401, 0.5932], ["O", 0.7754, 0.4131, 0.6669], ["Sc", 0.6719, 0.7614, 0.5921], ["O", 0.3578, 0.636, 0.5605], ["N", 0.9738, 0.9558, 0.6039], ["Sc", 0.8233, 0.4976, 0.6119], ["O", 0.04, 0.6947, 0.9596], ["O", 0.4424, 0.4798, 0.7226], ["O", 0.3419, 0.0522, 0.6119], ["N", 0.6965, 0.2742, 0.4902], ["Sc", 0.8061, 0.4153, 0.9079], ["O", 0.2217, 0.7494, 0.8928], ["O", 0.4972, 0.3592, 0.5416], ["N", 0.8816, 0.8674, 0.4588], ["O", 0.7333, 0.9775, 0.9438], ["O", 0.5939, 0.2033, 0.7085], ["Ti", 0.4916, 0.0181, 0.5909], ["Sc", 0.335, 0.4565, 0.5479], ["Sc", 0.9709, 0.7644, 0.5929], ["Ti", 0.3717, 0.4703, 0.6574], ["O", 0.2907, 0.7704, 0.6693], ["N", 0.6214, 0.1072, 0.612], ["Sc", 0.6241, 0.5233, 0.6843], ["Ti", 0.7619, 0.9253, 0.7736], ["O", 0.5344, 0.5391, 0.4749], ["Sc", 0.6576, 0.1994, 0.5556], ["N", 0.5756, 0.5354, 0.8095], ["O", 0.1381, 0.0361, 0.5532], ["O", 0.7043, 0.798, 0.8076], ["N", 0.8144, 0.2979, 0.8131], ["N", 0.3595, 0.8525, 0.9847], ["Sc", 0.7092, 0.726, 0.9469], ["O", 0.029, 0.7852, 0.53], ["O", 0.0576, 0.2144, 0.9558], ["O", 0.6344, 0.0384, 0.8657], ["N", 0.6444, 0.6386, 0.5398], ["O", 0.6809, 0.7604, 0.8886], ["N", 0.8719, 0.9886, 0.8113], ["O", 0.3301, 0.8519, 0.7451], ["Sc", 0.675, 0.2479, 0.6557], ["N", 0.2501, 0.571, 0.778], ["O", 0.1112, 0.9922, 0.6758], ["N", 0.0477, 0.3325, 0.7032], ["Sc", 0.9632, 0.9621, 0.536], ["Sc", 0.8023, 0.7604, 0.6805], ["O", 0.3055, 0.3026, 0.7637], ["Sc", 0.3489, 0.7158, 0.9339], ["O", 0.8154, 0.8214, 0.5568], ["Sc", 0.8661, 0.7039, 0.5095], ["O", 0.0719, 0.124, 0.846], ["O", 0.9455, 0.8425, 0.8796], ["Sc", 0.7461, 0.5847, 0.7742], ["N", 0.2476, 0.1613, 0.4733], ["Sc", 0.1301, 0.6887, 0.6635], ["Sc", 0.9431, 0.1696, 0.793], ["O", 0.3095, 0.2926, 0.6707], ["Sc", 0.8767, 0.2044, 0.4998], ["O", 0.7062, 0.4221, 0.7452], ["Sc", 0.528, 0.0975, 0.8189], ["O", 0.5045, 0.096, 0.5398], ["Ti", 0.1425, 0.167, 0.5164], ["N", 0.3715, 0.3732, 0.4598], ["N", 0.0124, 0.2954, 0.5294], ["O", 0.7007, 0.6556, 0.7193], ["Sc", 0.4377, 0.2913, 0.7129], ["O", 0.5289, 0.3738, 0.6579], ["Ti", 0.316, 0.8824, 0.8012], ["Ti", 0.5773, 0.6951, 0.4941], ["N", 0.5078, 0.1096, 0.4396], ["Ti", 0.1237, 0.0192, 0.617], ["Ti", 0.9343, 0.4247, 0.8251], ["Sc", 0.7685, 0.8974, 0.8631], ["O", 0.1155, 0.7368, 0.7239], ["Ti", 0.659, 0.3985, 0.8313], ["Sc", 0.1268, 0.3829, 0.651], ["N", 0.2225, 0.5301, 0.6814], ["O", 0.7213, 0.695, 0.4656], ["O", 0.0962, 0.0901, 0.7552], ["N", 0.8296, 0.1126, 0.5553], ["Sc", 0.4106, 0.4461, 0.7909], ["Sc", 0.0007, 0.2291, 0.8965], ["O", 0.5765, 0.1886, 0.9635], ["O", 0.5507, 0.2793, 0.8013], ["Sc", 0.369, 0.7344, 0.6153]]}, "definitions": "The barrier for holes is the channel's valence edge less the insulator's, and that for electrons is the insulator's conduction edge less the channel's. By our own rule, the glass's valence edge passes over one filled level for every 20 anions, which in oxides usually puts it 0.2 to 0.7 eV under the highest, and with nitrogen can put it further. Its conduction edge passes over up to as many empty levels that are spread over fewer than ten atoms.", "run_times": ["r²SCAN and HSE06 on the channel's crystal in our DFT code (8 atoms): 40 s on 16 vCPUs (AMD EPYC).", "melt, quench and vibrations of the glass with PET-MAD, 6 runs (110 atoms): 1,039 to 2,743 s each on 4 vCPUs (AMD EPYC, Intel Xeon).", "r²SCAN relaxation of the glass in our DFT code, 6 runs (110 atoms): 439 to 828 s each on 16 vCPUs (Intel Xeon).", "levels of the glass in our DFT code, once with HSE06 and twice with dielectric-dependent PBE0, 6 runs (110 atoms): 447 to 686 s each on 16 vCPUs (AMD EPYC, Intel Xeon).", "melt and quench of the insulator on the channel with PET-MAD, 10 runs (231 atoms): 838 to 1,572 s each on 16 vCPUs (AMD EPYC, Intel Xeon).", "r²SCAN relaxation of the stack in our DFT code, 10 runs (231 atoms): 245 to 659 s each on 16 vCPUs (AMD EPYC, Intel Xeon)."]}